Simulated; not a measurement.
{"formula": "InSiP3", "space_group": "Pnma", "property": "Seebeck coefficient against doping and temperature", "of": {"carriers": "electrons"}, "method": {"name": "Boltzmann equation at a constant relaxation time, on HSE06's bands with spin–orbit coupling, as our own script fitted them to its levels and r²SCAN's", "program": "The DFT code and BoltzTraP2 26.3.1", "known_error": "In our tests on 16 doped crystals with gaps under 1 eV in r²SCAN, it missed 66 measured coefficients by 20 μV/K in the median, and nine in ten by under 70. Our checks add no k-points between the lines that a note describes, so a value can occasionally be off by several times what they show, above all where many bands cross near an edge, as in a supercell."}, "notes": ["Each mass is that of one parabolic band with as many electrons and the same conductivity or Seebeck coefficient. Those are of the electrons alone, and count the undoped crystal's own among them.", "The values without an axis are for grains of all orientations side by side.", "While one sign of carrier conducts, the coefficient depends on how the relaxation time changes with energy, and not on its length. The second set of values has scattering in proportion to the density of states, which in doped crystals missed measurements by more, nearly always falling short, and sometimes had the wrong sign.", "Doping only moves the Fermi level in the static crystal's bands, which is crude at 10²¹ per cm³. Phonon drag and polarons are left out, and whether the crystal can be so doped or so heated isn't calculated."], "caution": "Some of these results are doubtful; see the notes after them.", "structure": {"cell": {"a": 6.124, "b": 10.182, "c": 6.58}, "sites": [["In", "4a", 0, 0, 0], ["Si", "4c", 0.0005, 0.25, 0.4199], ["P", "4c", 0.1296, 0.25, 0.1011], ["P", "8d", 0.0968, 0.0665, 0.5927]], "relaxed_in": "r²SCAN", "starting_structure": "a calculated one from the Alexandria database"}, "values": {"net_doping_per_cm3": [1e+18, 1e+19, 1e+20, 1e+21], "seebeck_coefficient_microvolt_per_K": {"300 K": [-466, -275, -128, -39], "600 K": [-455, -393, -214, -76], "900 K": [-90, -339, -267, -107]}, "seebeck_coefficient_with_scattering_by_density_of_states_microvolt_per_K": {"300 K": [-397, -205, -59, -4], "600 K": [-318, -300, -128, -26], "900 K": [109, -175, -179, -51]}, "seebeck_coefficient_by_axis_microvolt_per_K": {"a": {"300 K": [-465, -273, -123, -32], "600 K": [-502, -385, -204, -68], "900 K": [-201, -370, -257, -98]}, "b": {"300 K": [-469, -278, -134, -45], "600 K": [-527, -403, -223, -84], "900 K": [-284, -409, -279, -117]}, "c": {"300 K": [-465, -275, -135, -46], "600 K": [-255, -399, -225, -83], "900 K": [165, -191, -276, -111]}}, "conductivity_over_relaxation_time_1e18_per_ohm_m_s": {"300 K": [0.067, 0.66, 6.4, 50], "600 K": [0.078, 0.62, 6.0, 46], "900 K": [0.44, 0.7, 5.4, 43]}, "conductivity_over_relaxation_time_by_axis_1e18_per_ohm_m_s": {"a": {"300 K": [0.11, 1.1, 11, 70], "600 K": [0.12, 1.0, 9.5, 66], "900 K": [0.56, 1.0, 8.2, 60]}, "b": {"300 K": [0.054, 0.53, 5.2, 47], "600 K": [0.062, 0.52, 5.1, 44], "900 K": [0.29, 0.58, 4.8, 42]}, "c": {"300 K": [0.035, 0.34, 3.3, 31], "600 K": [0.051, 0.33, 3.3, 29], "900 K": [0.47, 0.49, 3.1, 27]}}, "undoped_seebeck_coefficient_microvolt_per_K": {"300 K": -153, "600 K": -72, "900 K": -38}, "undoped_seebeck_coefficient_with_scattering_by_density_of_states_microvolt_per_K": {"300 K": null, "600 K": 94, "900 K": 147}, "undoped_seebeck_coefficient_by_axis_microvolt_per_K": {"a": {"300 K": -535, "600 K": -257, "900 K": -156}, "b": {"300 K": -475, "600 K": -305, "900 K": -244}, "c": {"300 K": 476, "600 K": 272, "900 K": 205}}, "undoped_conductivity_over_relaxation_time_1e18_per_ohm_m_s": {"300 K": 0.00012, "600 K": 0.046, "900 K": 0.44}, "undoped_conductivity_over_relaxation_time_by_axis_1e18_per_ohm_m_s": {"a": {"300 K": 0.00016, "600 K": 0.059, "900 K": 0.54}, "b": {"300 K": 7.8e-05, "600 K": 0.029, "900 K": 0.28}, "c": {"300 K": 0.00014, "600 K": 0.051, "900 K": 0.5}}, "undoped_carriers_of_each_sign_per_cm3": {"300 K": 1000000000000000.0, "600 K": 4e+17, "900 K": 4e+18}, "fermi_level_above_the_conduction_band_bottom_eV": {"300 K": [-0.07, -0.01, 0.09, 0.29], "600 K": [-0.2, -0.09, 0.05, 0.28], "900 K": [-0.26, -0.19, -0.01, 0.25]}, "conductivity_mass_in_electron_masses": {"300 K": [0.42, 0.42, 0.44, 0.57], "600 K": [0.46, 0.46, 0.47, 0.61], "900 K": [0.51, 0.51, 0.53, 0.65]}, "seebeck_mass_in_electron_masses": {"300 K": [0.81, 0.83, 1.1, 1.3], "600 K": [1.1, 1.1, 1.2, 1.3], "900 K": [1.2, 1.2, 1.2, 1.3]}, "highest_power_factor_over_relaxation_time_1e10_W_per_m_K2_s": {"300 K": 12, "600 K": 34, "900 K": 54}, "doping_at_that_power_factor_per_cm3": {"300 K": 2e+20, "600 K": 3e+20, "900 K": 5e+20}, "seebeck_coefficient_at_that_power_factor_microvolt_per_K": {"300 K": -90, "600 K": -133, "900 K": -153}, "with_a_coefficient_of_at_least_100_microvolt_per_K": {"highest_power_factor_over_relaxation_time_1e10_W_per_m_K2_s": {"300 K": 12}, "doping_at_that_power_factor_per_cm3": {"300 K": 2e+20}, "seebeck_coefficient_at_that_power_factor_microvolt_per_K": {"300 K": -101}}, "gap_of_these_bands_eV": 0.5}, "ground_state": {"method": "r²SCAN", "program": "dft", "energy_above_hull_meV_per_atom": 19, "magnetic_order": "none"}, "notes_on_the_results": {"notes": ["The bands are r²SCAN's, corrected by a fit to HSE06's own levels at 36 k-points. Near the edges the fit misses a point that is left out of it by about 2 meV, on average.", "The bands have a gap of 0.50 eV, against a gap of 0.17 eV in r²SCAN with spin–orbit coupling. HSE06 was made self-consistent on a thin k-mesh, which can widen a narrow gap by about 0.05 eV.", "Within 0.3 eV of their bottom, the conduction bands have minima at the zone-boundary point k = (0.5, 0, 0.5) (one valley, shared by 2 bands) and at a point near k = (0.2, 0, 0.2) (4 valleys, 0.09 eV higher). Here k is in the reciprocal axes of the conventional cell. Valleys with a barrier of under 15 meV between them count as one. Where two bands cross, the interpolation can make the crossing look like a valley.", "The sums count the calculated bands' states within 1.2 eV of the band edges, with BoltzTraP2's limit on the Fermi function's argument (fd._FD_XMAX) set to 60. For the second set, our script finds the mean squared velocity at each energy in bins of 0.005 meV, on up to eight randomly shifted k-meshes.", "BoltzTraP2 interpolated the bands from 546 k-points that symmetry leaves distinct, and misses further points near the edges by about 1 meV. The crystal's lattice planes lie up to 10.2 Å apart, so each k-point near a band edge was put on a line of 12 across the zone, at right angles to those planes. As a check, the sums were repeated with lines of half as many, and with a Fourier series that is smoother from one line to the next, each time with other random shifts. That changes the given tables of Seebeck coefficients and conductivities by 3% or less, with a coefficient's size taken as at least 86 μV/K and at most 500. Any that it changes by over 5%, or doesn't give, is null, as is an axis's coefficient wherever its conductivity is. So is any mass or power factor that rests on one, or itself changes by over 10%, or whose best doping isn't settled.", "The undoped crystal's own electrons and holes change the coefficient by 10 μV/K or more up to 10¹⁸ per cm³ at 600 K and up to 10¹⁹ at 900 K, and the second set's often at heavier doping and lower temperature too. Those values hang on the gap, and on giving electrons and holes the same relaxation time.", "The undoped values hang on the gap, and the coefficient above all on the assumption that electrons and holes have the same relaxation time. At 600 and 900 K the two sets disagree even in its sign, so the bands alone don't settle it. At 300 K they hold only for a perfect crystal, since a real one's defects can outnumber so few carriers.", "The highest power factor is sought among the dopings of 10¹⁷ to 10²¹ per cm³ that give the coefficient the carriers' own sign, and leave the Fermi level within 0.5 eV of the gap. At 300 K its coefficient is under 100 μV/K in size, so the carriers' own conduction of heat would leave a poor thermoelectric.", "The remaining notes are on the crystal's structure and ground state.", "In r²SCAN, a gap as narrow as this crystal's is often half the real one, or less."]}, "run_times": {"this_property": ["r²SCAN+SOC single point with band energies, 7 runs (20 atoms, 48 k-points): from 12 s (bands at 24 k-points) to 67 s (bands at 75 k-points) on 16 vCPUs, summing to 4.7 min.", "Gaussian-process model of a hybrid's correction to the bands, 3 runs: 1 s each on 4 vCPUs (AMD EPYC), summing to 3 s.", "HSE06+SOC single point with band energies, 2 runs (20 atoms, 12 k-points, light settings): 2.0 min (bands at 12 k-points) and 2.9 min (bands at 18 k-points) on 32 vCPUs (Intel Xeon).", "r²SCAN+SOC single point with band energies, 3 runs (20 atoms, 48 k-points, bands at 99 k-points): 2.1 to 3.7 min each on 16 vCPUs (Intel Xeon), summing to 7.9 min.", "BoltzTraP2, band interpolation and Boltzmann transport, 3 runs (20 atoms, 8 bands): from 5 s (475 irreducible k-points) to 6 s (546 irreducible k-points) on 4 vCPUs (AMD EPYC), summing to 16 s.", "BoltzTraP2, band interpolation and search for valleys (20 atoms, 8 bands, 255 irreducible k-points): 2 s on 4 vCPUs (AMD EPYC).", "Together these used 6.0 vCPU-hours."]}}